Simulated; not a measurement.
{"formula": "V12NiGa3", "space_group": "Pmmm", "property": "orbital make-up of the electronic states", "method": {"name": "r²SCAN, with Löwdin's projections of the states", "program": "our DFT code", "known_error": "In our tests on 61 crystals, our DFT code and VASP agreed within 0.05 eV on a centre and 1 point on a share nine times in ten, but another choice of orbitals often changes a share by 10 to 60% of itself, and typically moves a centre by 0.1 eV, or by 0.3 for an early metal's d and 0.7 for a metal's p."}, "notes": ["Our DFT code projects the states on free atoms' orbitals, made orthogonal by Löwdin's method, and our own script averages over energy, so counts and shares are approximate.", "A shell's centre is the mean energy of the middle 80% of its filled states, over all its element's atoms, and its marks are the means around their 10% and 90% points. Its count includes its share of the bonds, so a formally empty shell has one too.", "Energies are from the Fermi level, and states are counted down to −12 eV, or −17 for V 3d, Ga 4s and Ga 4p. A shell may have gaps between its marks, so its centre is a mean and needn't be a level. Weight in a distant band can pull a mark far out, and the centre too.", "Densities of states are of both spins, and are converged to about 5%, except beside narrow peaks and in dips. Those at the Fermi level are averaged over about 0.1 eV, so beside a steep edge they take in its tail.", "The rest of the states lies in shells that aren't named, such as most elements' outer s, or in no orbital, as between the atoms. Most metals' empty p shells aren't projected on, so their neighbours' counts and shares take in part of that weight.", "The remaining notes are on the crystal's structure and ground state.", "r²SCAN can give a metal moments that are too large, or that the real one lacks, and can choose the wrong order."], "caution": "The crystal's structure or ground state is in some doubt; see the notes after the results.", "values": {"filled_shells": {"V 3d": {"electrons_per_atom": 4.0, "centre_eV": -1.59, "lower_mark_eV": -3.5, "upper_mark_eV": -0.3}, "Ni 3d": {"electrons_per_atom": 8.7, "centre_eV": -2.7, "lower_mark_eV": -3.5, "upper_mark_eV": -1.3}, "Ga 4s": {"electrons_per_atom": 1.2, "centre_eV": -7.36, "lower_mark_eV": -8.5, "upper_mark_eV": -4.2}, "Ga 4p": {"electrons_per_atom": 2.7, "centre_eV": -2.95, "lower_mark_eV": -4.8, "upper_mark_eV": -1.1}}, "states_at_the_fermi_level_per_eV_per_atom": 1.08, "mean_states_per_eV_per_atom_in_ranges_from_the_fermi_level": {"−1.5 to 0 eV": 1.16, "−0.3 to 0 eV": 1.21, "0 to 0.3 eV": 1.16, "0 to 1.5 eV": 0.84}, "shares_at_the_fermi_level_percent": {"V 3d": 84, "Ga 4p": 4, "Ni 3d": 3, "the rest": 8}, "states_at_the_fermi_level_per_eV_per_atom_of_its_element": {"V 3d": 1.22, "Ni 3d": 0.53, "Ga 4s": 0.02, "Ga 4p": 0.24}}, "structure": {"cell": {"a": 4.736, "b": 4.727, "c": 9.497}, "sites": [["V", "2m", 0, 0.255, 0], ["V", "2n", 0, 0.2461, 0.5], ["V", "2s", 0.5, 0, 0.1164], ["V", "2s", 0.5, 0, 0.3685], ["V", "4x", 0.2555, 0.5, 0.2461], ["Ni", "1f", 0.5, 0.5, 0], ["Ga", "1h", 0.5, 0.5, 0.5], ["Ga", "2q", 0, 0, 0.2497]], "relaxed_in": "r²SCAN", "starting_structure": "a calculated one from the Alexandria database"}, "ground_state": {"method": "r²SCAN", "program": "our DFT code", "energy_above_hull_meV_per_atom": 34, "magnetic_order": "antiferromagnetic", "kind_of_order_is_decided_in_this_method": false}, "notes_on_the_results": {"notes": ["Within 1.5 eV of the Fermi level the density of states, per eV and atom and averaged over about 0.1 eV, is highest (1.79) at the lower end of that range. Within 1.5 eV of the Fermi level it is lowest (0.47) at +0.75 eV.", "The remaining notes are on the crystal's structure and ground state.", "The magnetic order is undecided, since the lowest states are too close to rank with confidence."]}, "run_times": {"this_property": ["Our DFT code, r²SCAN single point with density of states (16 atoms, 256 k-points, 1,372-point k-mesh for the density of states, spin-polarised): 7.4 min on 16 vCPUs (AMD EPYC)."]}}